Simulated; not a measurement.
{"formula": "PtH2I6", "space_group": "C2/c", "property": "relaxed structure and formation energy", "method": {"name": "r²SCAN+rVV10", "program": "our DFT code", "known_error": "On molecular and organic crystals with hydrogen in our tests, none with a Hubbard U, it put 14 formation energies 0.1 eV per atom below their measured enthalpies, and made volumes 5% too small, on average. Its competing phases and elements may have used any of our builds. Put on one zero, their energies agreed within 0.13 meV per atom in nine of ten, but about one magnetic run in fifty ended in another state."}, "notes": ["A learned potential took the relaxation's first steps, and DFT finished it. No distortion of lower symmetry was looked for, except any that an order of spins or orbitals brings, so the crystal may be unstable against one.", "The values with spin–orbit coupling rest on a further run, with no atom moved. All the others leave it out. In our tests on six compounds, our DFT code and VASP differed by 0.01 eV per atom on average in the coupling's effect on the formation energy.", "The hull is built from a list of measured and predicted phases of these elements, in the same method. Most of those were relaxed by a learned potential and then loosely by DFT, which in a few left the potential's cell as it was.", "In our tests the cohesive energies of 22 transition metals missed by 0.4 eV per atom on average, and a compound carries its elements' errors in proportion.", "The formation energy leaves out zero-point energy, which matters with so much hydrogen.", "A label such as I1 counts that element's sites, in the structure's order.", "The formation energy is relative to fcc Pt, H₂ molecules and solid I₂.", "Our list of phases has no other structure of this formula, so none was compared."], "caution": "Some of these results are doubtful; see the notes after them.", "values": {"formation_energy_eV_per_atom": -0.066, "energy_above_hull_meV_per_atom": 27, "cohesive_energy_eV_per_atom": 2.23, "band_gap_eV": 0.99, "gap_is_direct": false, "least_direct_gap_eV": 1.01, "density_g_per_cm3": 5.28, "volume_Å3_per_atom": 33.48, "magnetic_order": "none", "formation_energy_with_spin_orbit_eV_per_atom": -0.051, "band_gap_with_spin_orbit_eV": 0.93, "least_direct_gap_with_spin_orbit_eV": 0.93, "dimensions_of_bonding": 1, "is_polar": false, "nearest_neighbours_Å": {"H–I": 1.64, "Pt–I": 2.67}, "neighbours": {"Pt": "6 I (4 at 2.67 and 2 at 2.71 Å) [PtI₆ octahedron, angles 86 to 94°]", "H": "1 I at 1.64 Å, facing 1 I at 2.66 Å (I–H···I 177°)", "I1": "2 Pt at 2.67 and 2.71 Å (94° apart)", "I2": "1 Pt at 2.67 Å", "I3": "1 H at 1.64 Å"}, "shortest_distances_of_other_pairs_Å": {"Pt–Pt": 3.93}, "lowest_mixture_of_other_formulas": [{"formula": "PtI4", "space_group": "Pbca", "share_of_atoms": 0.556, "formation_energy_eV_per_atom": -0.167, "structure_is_from": "the Materials Project"}, {"formula": "H2", "space_group": "I4/mmm", "share_of_atoms": 0.222, "formation_energy_eV_per_atom": -0.004, "structure_is_from": "the Materials Project"}, {"formula": "I2", "share_of_atoms": 0.222}], "energy_above_that_mixture_meV_per_atom": 27}, "structure": {"cell": {"a": 14.474, "b": 12.843, "c": 6.846, "beta": 108.73}, "sites": [["Pt", "4e", 0, 0.0749, 0.25], ["H", "8f", 0.1247, 0.4781, 0.8299], ["I", "8f", 0.1085, 0.0745, 1.0004], ["I", "8f", 0.1231, 0.2196, 0.4666], ["I", "8f", 0.1275, 0.3987, 0.0198]], "relaxed_in": "r²SCAN+rVV10", "before_relaxation": {"source": "a calculated one from the Alexandria database", "space_group": "C2/c", "cell": {"a": 14.386, "b": 13.748, "c": 6.976, "beta": 105.88}, "sites": [["Pt", "4e", 0, 0.0707, 0.25], ["H", "8f", 0.124, 0.4795, 0.8502], ["I", "8f", 0.1071, 0.0696, 0.9893], ["I", "8f", 0.1239, 0.2089, 0.4453], ["I", "8f", 0.1244, 0.4007, 0.0297]]}}, "notes_on_the_results": {"notes": ["Through its 6 I, Pt shares edges with 2 Pt.", "The strongest bonds, judged by their lengths, form chains and separate HI groups, and the shortest contact between those is H–I at 2.66 Å. That joins two of one kind of part, and not parts of different kinds. Between atoms other than H it is I–I at 3.64 Å.", "No moments survive from a start with parallel spins.", "The band gap is indirect, from the zone-boundary point k = (1, 0, 0) to the zone-boundary point k = (0.5, 0.5, 0). The least direct gap lies at the zone-boundary point k = (1, 0, 0). Here k is in the reciprocal axes of the conventional cell.", "In our tests on compounds of Rh, Ir, Pd, Pt or Au with oxygen or a halogen, so narrow a gap in r²SCAN+rVV10 was typically 45 to 65% narrower than HSE06's, which may itself be too wide."]}, "run_times": {"relaxation_and_ground_state": ["The learned potential PET-MAD, first guess at the structure, which DFT may not use (18 atoms): 21 s on 4 vCPUs (Intel Xeon).", "Our DFT code, r²SCAN+rVV10 single point (18 atoms, 18 k-points, spin-polarised): 18 s on 16 vCPUs (Intel Xeon).", "Our DFT code, r²SCAN+rVV10 single point (18 atoms, 12 k-points): 21 s on 4 vCPUs (Intel Xeon).", "Our DFT code, r²SCAN+rVV10 relaxation, 3 runs (18 atoms): from 14 s (18 k-points, 2 steps) to 30 s (75 k-points, 2 steps) on 16 vCPUs (Intel Xeon), summing to 65 s.", "Our DFT code, r²SCAN+rVV10 single point with band energies, 2 runs (18 atoms, 18 k-points): 28 s (bands at 59 k-points) and 36 s (bands at 38 k-points) on 16 vCPUs (Intel Xeon).", "Our DFT code, r²SCAN+rVV10+SOC single point with band energies (18 atoms, 12 k-points, bands at 12 k-points): 36 s on 16 vCPUs (Intel Xeon).", "Together these used 52 vCPU-minutes."]}}